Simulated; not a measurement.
{"formula": "RbLa2CuSe4", "space_group": "Cmcm", "property": "relaxed structure and formation energy", "method": {"name": "r²SCAN+rVV10", "program": "dft"}, "notes": ["A learned potential took the relaxation's first steps, and DFT finished it. No distortion of lower symmetry was looked for, except any that an order of spins or orbitals brings, so the crystal may be unstable against one.", "The hull is built from a list of measured and predicted phases of these elements, in the same method. Most of those were relaxed by a learned potential and then loosely by DFT, which in a few left the potential's cell as it was.", "In our tests the cohesive energies of 22 transition metals missed by 0.4 eV per atom on average, and a compound carries its elements' errors in proportion.", "A label such as Se1 counts that element's sites, in the structure's order.", "The formation energy is relative to bcc Rb, double hcp La, fcc Cu and trigonal Se.", "Our list of phases has no other structure of this formula, so none was compared.", "r²SCAN+rVV10 puts Cu's and Ag's filled d levels too high, so such a compound's gap is typically 0.6 to 1.1 eV too narrow, and can close."], "structure": {"cell": {"a": 4.286, "b": 14.755, "c": 14.682}, "sites": [["Rb", "4c", 0, 0.1062, 0.25], ["La", "8f", 0, 0.3651, 0.0615], ["Cu", "4c", 0, 0.8376, 0.25], ["Se", "4a", 0, 0, 0], ["Se", "4c", 0, 0.4277, 0.25], ["Se", "8f", 0, 0.2631, 0.6163]], "relaxed_in": "r²SCAN+rVV10", "before_relaxation": {"source": "a calculated one, made by putting other elements into a structure from the Materials Project or the Crystallography Open Database and relaxing it with the learned potential PET-OMat", "space_group": "Cmcm", "cell": {"a": 4.316, "b": 15, "c": 14.802}, "sites": [["Rb", "4c", 0, 0.1074, 0.25], ["La", "8f", 0, 0.3657, 0.0612], ["Cu", "4c", 0, 0.8379, 0.25], ["Se", "4a", 0, 0, 0], ["Se", "4c", 0, 0.4262, 0.25], ["Se", "8f", 0, 0.2605, 0.614]]}}, "values": {"formation_energy_eV_per_atom": -1.824, "energy_above_hull_meV_per_atom": 0, "cohesive_energy_eV_per_atom": 4.85, "band_gap_eV": 1.18, "gap_is_direct": false, "least_direct_gap_eV": 1.26, "density_g_per_cm3": 5.31, "volume_Å3_per_atom": 29.02, "magnetic_order": "none", "dimensions_of_bonding": 3, "is_polar": false, "nearest_neighbours_Å": {"Cu–Se": 2.46, "La–Se": 2.92, "Rb–Se": 3.4}, "neighbours": {"Rb": "8 Se (2 at 3.40, 4 at 3.49 and 2 at 3.99 Å) and 3 Cu (1 at 3.96 and 2 at 4.03 Å) [1 more Se at 4.74 Å]", "La": "6 Se at 2.92 to 3.06 Å [LaSe₆ octahedron, angles 85 to 94°]", "Cu": "4 Se (2 at 2.46 and 2 at 2.52 Å) [CuSe₄ tetrahedron, angles 106 to 116°]", "Se1": "4 La at 3.06 Å and 2 Rb at 3.99 Å", "Se2": "2 Cu at 2.52 Å (116° apart), 2 La at 2.92 Å and 2 Rb at 3.40 Å", "Se3": "1 Cu at 2.46 Å, 3 La (2 at 2.97 and 1 at 3.01 Å) and 2 Rb at 3.49 Å"}, "shortest_distances_of_other_pairs_Å": {"La–Cu": 3.52}, "lowest_mixture_of_other_formulas": [{"formula": "LaCuSe2", "space_group": "P2_1/c", "share_of_atoms": 0.5, "formation_energy_eV_per_atom": -1.548, "structure_is_from": "the Materials Project"}, {"formula": "RbLaSe2", "space_group": "R-3m", "share_of_atoms": 0.5, "formation_energy_eV_per_atom": -2.088, "structure_is_from": "the Materials Project"}], "energy_above_that_mixture_meV_per_atom": -6}, "notes_on_the_results": {"notes": ["Through its 6 Se, La shares edges with 5 La and 2 Cu, and corners with 3 La (La–Se–La 143 to 180°) and 1 Cu. Through its 4 Se, Cu shares edges with 4 La, and corners with 2 La and 2 Cu (Cu–Se–Cu 116°). That count leaves out Rb.", "The relaxed crystal is itself among the listed phases, one built by analogy with a form of RbSm₂CuSe₄.", "No moments survive from a start with parallel spins.", "The band gap is indirect, from Γ to the zone-boundary point k = (0, 1, 0). The least direct gap lies at the zone-boundary point k = (0, 1, 0). Here k is in the reciprocal axes of the conventional cell."], "on_the_method": {"known_error": "On compounds with a large volume per atom in our tests, it missed measured formation enthalpies by 0.06 eV per atom and volumes by 1.7% on average. Its competing phases and elements may have used any of our builds. Put on one zero, their energies agreed within 0.13 meV per atom in nine of ten, but about one magnetic run in fifty ended in another state."}}, "run_times": {"relaxation_and_ground_state": ["The learned potential PET-MAD, first guess at the structure, which DFT may not use (16 atoms): 11 s on 4 vCPUs (AMD EPYC).", "r²SCAN+rVV10 single point, 2 runs (16 atoms): 21 s (24 k-points, spin-polarised) and 21 s (80 k-points) on 4 vCPUs (AMD EPYC).", "r²SCAN+rVV10 relaxation (16 atoms, 24 k-points, 5 steps): 15 s on 16 vCPUs (Intel Xeon).", "r²SCAN+rVV10 single point with band energies (16 atoms, 24 k-points, bands at 60 k-points): 25 s on 16 vCPUs (Intel Xeon).", "r²SCAN+rVV10 single point with band energies (16 atoms, 24 k-points, bands at 10 k-points): 27 s on 4 vCPUs (Intel Xeon).", "Together these used 16 vCPU-minutes."]}}